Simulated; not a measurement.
{"formula": "Sc3TiAl4", "space_group": "P4/mmm", "property": "Bader charges", "method": {"name": "r²SCAN, with Bader's analysis of the density", "program": "our DFT code", "known_error": "In our tests on over 100 crystals, our DFT code's and VASP's mean charges of an element differed by 0.01 e in the median, and by about 0.3 e at most, in perchlorates, where our DFT code's match a calculation with all the electrons."}, "notes": ["Sites are numbered by element in the order of the structure's list, and are given only where an element's atoms differ by 0.05 e or more.", "A Bader charge is not an oxidation state: in a salt it's usually smaller, and in an alloy it also counts how the atoms share the space.", "Our own script averages the atoms' charges, and gives any maximum of the density on a bond between two like atoms of a non-metal or metalloid to those atoms.", "Electrons between the atoms, as in an electride, count as an atom's unless the density has a maximum there.", "The remaining notes are on the crystal's structure and ground state.", "r²SCAN can give a metal moments that are too large, or that the real one lacks, and can choose the wrong order."], "caution": "The crystal's structure or ground state is in some doubt; see the notes after the results.", "values": {"mean_charges_e": {"Sc": 1.28, "Ti": 0.74, "Al": -1.15}, "charges_of_unlike_sites_e": {"Al1": -1.31, "Al2": -0.98}, "mean_basin_volumes_Å3": {"Sc": 12.6, "Ti": 13.6, "Al": 24.0}}, "structure": {"cell": {"a": 3.359, "c": 13.051}, "sites": [["Sc", "1a", 0, 0, 0], ["Sc", "2g", 0, 0, 0.2591], ["Ti", "1b", 0, 0, 0.5], ["Al", "2h", 0.5, 0.5, 0.1297], ["Al", "2h", 0.5, 0.5, 0.392]], "relaxed_in": "r²SCAN", "starting_structure": "a calculated one from the Alexandria database"}, "ground_state": {"method": "r²SCAN", "program": "our DFT code", "energy_above_hull_meV_per_atom": 35, "magnetic_order": "ferromagnetic", "kind_of_order_is_decided_in_this_method": false}, "notes_on_the_results": {"notes": ["The remaining notes are on the crystal's structure and ground state.", "The magnetic order is undecided, since the lowest states are too close to rank with confidence."]}, "run_times": {"this_property": ["Our DFT code, r²SCAN single point with Bader charges (8 atoms, 576 k-points, spin-polarised): 50 s on 4 vCPUs (AMD EPYC)."]}}